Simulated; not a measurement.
{"formula": "K2NpPuN4", "space_group": "P2/m", "property": "Mössbauer parameters", "of": {"nucleus": "237Np"}, "method": {"name": "r²SCAN", "program": "dft", "known_error": "In our tests its isomer shifts missed 6 measured ones by 6 mm/s on average, of a range of 92."}, "notes": ["The parameters are for atoms at rest. They are calculated with harder PAW data than usual. Velocities are for the γ ray of 59.54 keV. The coupling is eQVzz, for the ground level's tabulated quadrupole moment Q of +3886 mb (Stone, IAEA, INDC(NDS)-0833, 2021).", "The isomer shift is against NpAl₂, from the density at the nucleus by a straight line that is fitted to the measured shifts of 6 sites. So few sites, of which only one is in a metal, make the known error itself unsure. The one of Np(VI) was missed by 16 mm/s when it was left out of the fit. We haven't compared this nucleus's calculated couplings with measured ones.", "Spin–orbit coupling is left out, which can move the gradients at and beside Np and Pu. In our tests it moved some heavy elements' by next to nothing, and Bi's in Bi₂Se₃ by over half.", "The gradients are those of the magnetic state, whose order, uneven filling of the orbitals or slight distortion can give a site a gradient or an asymmetry that the structure's symmetry forbids.", "The remaining notes are on the crystal's structure and ground state.", "A partly filled 5f shell has several states in r²SCAN, and a calculation can end in one that is up to 0.1 eV per atom above the lowest, with another gap and another ranking of the magnetic orders.", "The ground state's moments on neptunium and plutonium are the spins alone, without the orbital moments that spin–orbit coupling brings. The real moments on neptunium and plutonium, and their order, may be quite different, or they may vanish.", "r²SCAN can choose the wrong magnetic order, or give one to a crystal that really has none."], "caution": "The crystal's structure or ground state is in some doubt; see the notes after the results.", "values": {"sites": {"Np": {"isomer_shift_mm_per_s": -41, "quadrupole_coupling_mm_per_s": null}}}, "structure": {"cell": {"a": 6.054, "b": 3.539, "c": 6.654, "beta": 107.51}, "sites": [["K", "1a", 0, 0, 0], ["K", "1e", 0.5, 0.5, 0], ["Np", "1f", 0, 0.5, 0.5], ["Pu", "1g", 0.5, 0, 0.5], ["N", "2m", 0.2092, 0, 0.663], ["N", "2n", 0.2569, 0.5, 0.3404]], "relaxed_in": "r²SCAN", "starting_structure": "a calculated one from the Alexandria database"}, "ground_state": {"method": "r²SCAN", "program": "dft", "energy_above_hull_meV_per_atom": 0, "magnetic_order": "ferromagnetic", "kind_of_order_is_decided_in_this_method": false}, "notes_on_the_results": {"notes": ["At Np the calculation gives a quadrupole coupling eQVzz of +149.49 mm/s, from Vzz = +76.4 at 66° to its shortest bond (to N) and η = 0.35, with Vzz in 10²¹ V/m².", "No quadrupole coupling is given as a value, since the f shell may be partly filled, and this calculation can't be relied on for which of its orbitals are filled.", "No hyperfine field is given, since at Np it usually comes mostly from the 5f electrons' orbital moment, which needs spin–orbit coupling.", "The remaining notes are on the crystal's structure and ground state.", "The magnetic order is undecided, since the lowest states are too close to rank with confidence.", "The gap depends on the order: in r²SCAN and on the same k-points, another state, with opposed spins and no net moment, has a gap that is 0.05 eV wider.", "r²SCAN puts the filled 5f levels of neptunium and plutonium too high and the empty ones too low, so the real gap may be much wider than r²SCAN's. Spin–orbit coupling, which is left out, splits the 5f bands of neptunium and plutonium, and may change the band gap markedly."]}, "run_times": {"this_property": ["r²SCAN single point with electric field gradients (8 atoms, 672 k-points, spin-polarised, 800 eV cutoff): 6.8 min on 16 vCPUs (Intel Xeon)."]}}